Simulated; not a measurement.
{"formula": "CaY4Mg5", "space_group": "P4/mmm", "property": "orbital make-up of the electronic states", "method": {"name": "r²SCAN, with Löwdin's projections of the states", "program": "our DFT code", "known_error": "In our tests on 61 crystals, our DFT code and VASP agreed within 0.05 eV on a centre and 1 point on a share nine times in ten, but another choice of orbitals often changes a share by 10 to 60% of itself, and typically moves a centre by 0.1 eV, or by 0.3 for an early metal's d and 0.7 for a metal's p."}, "notes": ["Our DFT code projects the states on free atoms' orbitals, made orthogonal by Löwdin's method, and our own script averages over energy, so counts and shares are approximate.", "A shell's centre is the mean energy of the middle 80% of its filled states, over all its element's atoms, and its marks are the means around their 10% and 90% points. Its count includes its share of the bonds, so a formally empty shell has one too.", "Energies are from the Fermi level, and states are counted down to −17 eV. A shell may have gaps between its marks, so its centre is a mean and needn't be a level. Weight in a distant band can pull a mark far out, and the centre too.", "Densities of states are of both spins, and are converged to about 5%, except beside narrow peaks and in dips. Those at the Fermi level are averaged over about 0.1 eV, so beside a steep edge they take in its tail.", "The rest of the states lies in shells that aren't named, such as most elements' outer s, or in no orbital, as between the atoms. Most metals' empty p shells aren't projected on, so their neighbours' counts and shares take in part of that weight.", "The empty d shell of Ca is projected on for the shares, and not for the counts.", "The d shells of Ca and Y are wide enough to take in part of the neighbours' states, so their weight in the filled states and at the Fermi level can be too high."], "caution": "The crystal's structure or ground state is in some doubt; see the notes after the results.", "values": {"filled_shells": {"Y 4d": {"electrons_per_atom": 2.5, "centre_eV": -1.05, "lower_mark_eV": -2.7, "upper_mark_eV": -0.2}}, "states_at_the_fermi_level_per_eV_per_atom": 0.85, "mean_states_per_eV_per_atom_in_ranges_from_the_fermi_level": {"−1.5 to 0 eV": 0.79, "−0.3 to 0 eV": 1.09, "0 to 0.3 eV": 0.74, "0 to 1.5 eV": 0.72}, "shares_at_the_fermi_level_percent": {"Y 4d": 60, "Ca 3d": 9, "the rest": 31}, "states_at_the_fermi_level_per_eV_per_atom_of_its_element": {"Ca 3d": 0.76, "Y 4d": 1.28}}, "structure": {"cell": {"a": 3.831, "c": 19.356}, "sites": [["Ca", "1a", 0, 0, 0], ["Y", "2g", 0, 0, 0.2065], ["Y", "2g", 0, 0, 0.4018], ["Mg", "1d", 0.5, 0.5, 0.5], ["Mg", "2h", 0.5, 0.5, 0.1084], ["Mg", "2h", 0.5, 0.5, 0.3038]], "relaxed_in": "r²SCAN", "starting_structure": "a calculated one from the Alexandria database"}, "ground_state": {"method": "r²SCAN", "program": "our DFT code", "energy_above_hull_meV_per_atom": 2, "magnetic_order": "ferrimagnetic", "kind_of_order_is_decided_in_this_method": false}, "notes_on_the_results": {"notes": ["Within 1.5 eV of the Fermi level the density of states, per eV and atom and averaged over about 0.1 eV, is highest (1.14) at −0.20 eV. It stays above half of that from −1.18 to +0.78 eV. Within 1.5 eV of the Fermi level it is lowest (0.42) at the lower end of that range.", "The remaining notes are on the crystal's structure and ground state.", "The magnetic order is undecided, since a rougher run with opposed spins, which are slight within the atomic spheres, ended near or below parallel spins and wasn't followed up. DFT often gives a metal weak moments that the real one lacks, so this one's may not be real."]}, "run_times": {"this_property": ["Our DFT code, r²SCAN single point with density of states, 2 runs (10 atoms, 243 k-points, 1,156-point k-mesh for the density of states, spin-polarised): 39 to 40 s each on 16 vCPUs (AMD EPYC).", "Of these, the runs added for the analysis of the shells (methods run: r²SCAN) used 11 vCPU-minutes.", "Of these, the runs added for the analysis of the Fermi level (methods run: r²SCAN) used 10 vCPU-minutes.", "A calculation may also rest on runs that weren't added for it."]}}